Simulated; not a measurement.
{"formula": "HfF4", "space_group": "P4_2/m", "property": "band gap", "method": {"name": "HSE06, without phonons or spin–orbit coupling, but for the values that name the coupling", "program": "dft"}, "notes": ["The change that spin–orbit coupling makes to the gap is from HSE06 made self-consistent with it."], "structure": {"cell": {"a": 7.867, "c": 7.681}, "sites": [["Hf", "8k", 0.1805, 0.3174, 0.2302], ["F", "4i", 0, 0.5, 0.2986], ["F", "4j", 0.1645, 0.4615, 0], ["F", "4j", 0.2084, 0.1717, 0], ["F", "4j", 0.3182, 0.8049, 0], ["F", "8k", 0.0597, 0.7885, 0.193], ["F", "8k", 0.2967, 0.5629, 0.2873]], "relaxed_in": "r²SCAN", "starting_structure": "a calculated one from the Materials Cloud three-dimensional crystals database, as copied in the data set Massive Atomic Diversity"}, "values": {"band_gap_eV": 8.28, "gap_type": "direct", "valence_top_at": "M", "conduction_bottom_at": "M", "least_direct_gap_eV": 8.28, "band_gap_with_spin_orbit_eV": 8.27, "least_direct_gap_with_spin_orbit_eV": 8.27}, "ground_state": {"method": "r²SCAN", "program": "dft", "energy_above_hull_meV_per_atom": 0, "band_gap_eV": 6.62, "band_gap_with_spin_orbit_eV": 6.6, "magnetic_order": "none"}, "notes_on_the_results": {"notes": ["The valence bands are as high at A, to within 0.01 eV."], "on_the_method": {"known_error": "In our tests on 19 halides to which it gave over 6 eV, HSE06 was 2 eV narrower than the measured gap on average."}}, "run_times": {"this_property": ["HSE06 single point with band energies, 2 runs (40 atoms, 3×3×3 k-mesh): 40 s (bands at 3 k-points) and 55 s (bands at 5 k-points) on 32 vCPUs (AMD EPYC).", "HSE06+SOC single point with band energies (40 atoms, 3×3×3 k-mesh, bands at 3 k-points): 16 min on 16 vCPUs (Intel Xeon).", "Together these used 5.1 vCPU-hours."]}}